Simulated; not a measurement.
{"formula": "LuO(NO3)", "space_group": "Aem2", "property": "effective masses", "method": {"name": "r²SCAN+rVV10 without spin–orbit coupling or phonons, as the bare bands' conductivity masses, averaged over each edge's carriers at 300 K", "program": "The DFT code and BoltzTraP2 26.3.1"}, "notes": ["The layers lie in the bc plane.", "A carrier's mass is the harmonic mean over directions.", "The distance to the next band is the least at one k-point, among the states within 0.1 eV of the edge.", "A density-of-states mass gives the effective density of states at 300 K, and can lie under the conductivity mass where a band isn't parabolic.", "r²SCAN puts lutetium's filled 4f level too high, so it may form the valence top here or mix into it, where a real crystal's doesn't.", "Coordinates of k are in the reciprocal axes of the conventional cell.", "The remaining notes are on the crystal's structure and ground state.", "The gap in r²SCAN+rVV10 is typically 20 to 30% too narrow, by our tests."], "caution": "Some of these results are doubtful; see the notes after them.", "structure": {"cell": {"a": 9.567, "b": 5.317, "c": 5.457}, "sites": [["Lu", "4c", 0.1154, 0.25, 0], ["N", "4c", 0.3419, 0.25, 0.3651], ["O", "4a", 0, 0, 0.241], ["O", "4c", 0.4473, 0.25, 0.48], ["O", "8d", 0.2792, 0.0476, 0.2948]], "relaxed_in": "r²SCAN+rVV10", "starting_structure": "a calculated one, made by putting other elements into a structure from the Materials Project or the Crystallography Open Database and relaxing it with the learned potential PET-OMat"}, "values": {"electron_mass_mₑ": 3.0, "electron_masses_by_direction_mₑ": {"along b": 2.3, "along c": 3.5, "along a": 3.7}, "electron_mass_within_layers_mₑ": 2.8, "electron_density_of_states_mass_mₑ": 2.6, "effective_density_of_conduction_states_at_300_K_per_cm3": 1.1e+20, "conduction_bottom_at": "zone-boundary point k = (0.5, 0, 1)", "distance_to_the_next_conduction_band_eV": 0.31, "hole_mass_mₑ": 2.1, "hole_masses_by_direction_mₑ": {"along b": 0.8, "along c": 11, "along a": 13}, "hole_mass_within_layers_mₑ": 1.5, "hole_density_of_states_mass_mₑ": 4.1, "effective_density_of_valence_states_at_300_K_per_cm3": 2.1e+20, "valence_top_at": "zone-boundary point k = (0, 0, 1)", "distance_to_the_next_valence_band_eV": 0.1}, "ground_state": {"method": "r²SCAN+rVV10", "program": "dft", "energy_above_hull_meV_per_atom": 36, "magnetic_order": "none"}, "notes_on_the_results": {"notes": ["HSE06 puts the valence top near k = (0, 0, 0.46), so the holes' masses may differ from these.", "The remaining notes are on the crystal's structure and ground state.", "The crystal's relaxation moved far from the starting structure.", "The crystal lies 36 meV per atom above another structure of this formula, one built by analogy with a form of YNO₄, in space group Pcca."], "on_the_method": {"known_error": "We have no test on bands as narrow as its electrons', whose masses depend strongly on the functional, and whose real carriers often hop as small polarons, while in our tests the holes' masses of nine semiconductors were 13% off HSE06's."}}, "run_times": {"this_property": ["r²SCAN+rVV10 single point with band energies, 5 runs (12 atoms, 72 k-points): from 9 s (bands at 82 k-points) to 33 s (bands at 320 k-points) on 16 vCPUs (Intel Xeon), summing to 1.7 min.", "BoltzTraP2, band interpolation and Boltzmann transport (12 atoms, 6 bands, 578 irreducible k-points): 4 s on 4 vCPUs (AMD EPYC).", "Together these used 27 vCPU-minutes."]}}